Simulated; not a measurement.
{"material": "amorphous SiO₂/largely crystalline HfO₂ with an oxide layer of 75% Ba and 25% Ca", "family": "dipole layers between amorphous silica and largely crystalline hafnia", "design": {"dopant": "Ca", "codopant": "Ba", "share": 75}, "added_cations_1e14_per_cm2": {"Ba": 5.44, "Ca": 1.81}, "method": "Learned potentials made this structure. NEP89 quenched the two films, and PET-MAD relaxed them, and then, with every mass set to 25 u, melted the middle of the stack at 5000 K, held it at 3200 K for 4.5 ps, cooled it to 1400 K in 9 ps and then to 100 K, and relaxed it. r²SCAN at 500 eV (PAW, Γ point, dipole correction) then relaxed it for up to 12 steps, towards 0.12 eV/Å. Atoms tagged 0 stayed where the potentials put them, and those tagged 2 moved as one body. The undoped stacks' and crystalline oxides' values were calculated beforehand in the DFT code, with the same PAW files. A threshold shift is the vacuum step of a blank, which is the same stack with a layer of HfO₂, less this stack's.", "check_against_measurements": "This method missed its check: for six elements, differences between mean shifts were 0.32 V off, where 0.25 was allowed and predicting no change gives 0.44. That supports a large change's direction, and not its size. The other quantities are unchecked. No measured shift was compared for Ba. No measured shift was compared for Ca.", "limits": "There is no silicon channel, gate metal or fixed charge, and the layer was put at the interface by hand. The potentials have no explicit long-range electrostatics. PET-MAD's energies favour large dipoles more than r²SCAN's do, so it probably exaggerates differences between layers. The slab's free faces can set its gap. The melt's height is fixed by an assumed volume for each oxide, which the added thickness mostly repeats.", "note": "This is one small glass. Its step scatters from glass to glass by 0.6 to 1.2 V, depending on the layer, so only the mean of many is a prediction. A state's shares are as the DFT code divides it among the atoms, and another division would give other shares.", "zero_of_the_shifts": "The blank only adds HfO₂ to HfO₂, which should shift nothing, yet its vacuum step lies 0.26 ± 0.05 V from that of the stack with no layer, for an unknown cause. So the zero of these shifts is unsure by about that much, and those from the blank were mostly more negative than the measured ones.", "threshold_shift_of_all_cells_V": {"mean": -1.33, "standard_error": 0.085, "cells": 128, "mean_from_the_stack_with_no_layer": -1.065}, "r2SCAN": {"vacuum_step_hafnia_less_silica_eV": 1.083, "slab_gap_eV": 3.014, "highest_filled_state_shares": {"O": 0.95, "Si": 0.0, "Hf": 0.05, "Ca": 0.0, "Ba": 0.0}, "lowest_empty_state_shares": {"O": 0.65, "Si": 0.31, "Hf": 0.0, "Ca": 0.02, "Ba": 0.02}, "threshold_shift_V": -2.642, "largest_force_left_eV_per_angstrom": 0.41, "dopants": {"Ba": {"effective_coordination_number": 5.11, "oxygen_bond_angstrom": 2.667, "share_of_its_oxygens_on_Si": 0.56, "share_of_its_oxygens_on_Hf": 0.44}, "Ca": {"effective_coordination_number": 3.93, "oxygen_bond_angstrom": 2.327, "share_of_its_oxygens_on_Si": 0.78, "share_of_its_oxygens_on_Hf": 0.22}}, "Si_O_Si_bridges": 43, "oxygens_on_one_Si": 10, "O_O_bonds": 0}, "structure_from_the_learned_potentials": {"cell_angstrom": [10.5, 10.5, 30.0], "elements": "O O Si O O O O Si Si O O Si O O O Si O O Si Si Si O O Si O O O Si O O Si Si O O O O O Si Si O O O Si Si O O Si O O Si O O O O O O O O O Si O Si Si O O O O Si Si O O Si O Hf O Hf O Hf Hf O O Hf Hf O O O O Hf O O O O O O O Hf O Hf O Hf O Hf O O Hf O O Hf O O O Hf O Hf O O O O O Hf O O O Hf O O O O Hf Hf O Hf Hf Hf O O O Hf O O O O O Hf O O Ca O Ba Ba O O Ca Ba O O Ba O Ba Ba", "tags": "0111010001010011100100100000110011000100101011101110101000011010111101111122111211212222112221121111121221112222222211111211121212211212222112221111111111111111", "positions_angstrom": [[2.293, 9.936, 7.415], [7.63, 0.582, 10.363], [3.036, 6.838, 11.966], [4.22, 3.829, 13.647], [10.026, 10.475, 7.621], [1.68, 4.248, 12.902], [7.614, 9.796, 6.312], [3.198, 8.731, 6.821], [0.568, 2.601, 8.888], [7.518, 7.674, 14.4], [9.346, 1.275, 5.524], [5.136, 8.94, 11.352], [1.461, 1.271, 8.896], [9.196, 4.045, 5.655], [5.547, 9.403, 12.801], [6.528, 6.485, 9.996], [5.847, 5.599, 14.695], [6.15, 9.936, 8.467], [1.002, 10.329, 8.315], [6.227, 7.169, 15.198], [3.392, 6.002, 7.697], [3.493, 7.612, 7.974], [4.823, 7.955, 15.348], [0.441, 7.893, 6.021], [5.853, 1.203, 6.506], [0.282, 7.858, 7.662], [1.754, 5.787, 7.764], [6.083, 5.442, 6.963], [6.071, 8.022, 10.415], [4.964, 10.484, 10.574], [0.398, 6.431, 8.473], [9.341, 2.633, 6.444], [8.177, 6.523, 10.36], [3.439, 3.294, 11.086], [2.081, 8.043, 5.749], [0.166, 2.857, 7.346], [4.703, 9.292, 6.339], [2.945, 4.401, 9.988], [6.062, 10.117, 6.851], [10.09, 9.16, 5.44], [3.391, 5.306, 15.747], [6.029, 2.026, 8.966], [3.002, 3.254, 12.725], [9.2, 10.286, 6.215], [0.881, 9.552, 9.765], [1.491, 3.77, 9.525], [0.265, 9.595, 11.308], [9.614, 5.577, 7.877], [9.852, 0.417, 11.517], [4.249, 5.295, 14.418], [9.739, 2.371, 9.811], [6.267, 6.156, 8.406], [2.826, 5.822, 10.733], [4.55, 5.86, 6.496], [1.47, 9.735, 12.322], [10.116, 6.56, 5.509], [7.469, 5.895, 6.19], [5.995, 3.833, 6.967], [8.076, 2.392, 7.424], [6.209, 0.545, 9.623], [3.63, 8.256, 11.409], [9.087, 5.544, 6.3], [8.851, 1.556, 10.933], [3.85, 4.76, 8.667], [9.742, 8.329, 11.604], [2.819, 1.701, 12.963], [5.881, 5.416, 10.946], [0.743, 5.578, 13.174], [6.465, 2.39, 7.449], [8.219, 2.421, 12.097], [0.343, 6.626, 10.024], [9.599, 6.808, 11.038], [6.439, 4.406, 20.816], [8.336, 0.374, 20.468], [4.732, 0.418, 22.551], [8.224, 1.68, 24.13], [1.606, 1.986, 19.457], [1.078, 5.695, 20.282], [5.488, 0.684, 17.45], [6.47, 2.831, 24.559], [2.903, 4.754, 20.86], [7.458, 8.565, 17.569], [9.97, 4.266, 23.028], [10.079, 1.427, 20.778], [4.731, 5.668, 22.545], [9.977, 0.389, 24.504], [1.22, 0.423, 22.546], [4.726, 6.927, 24.127], [9.881, 2.606, 17.481], [6.965, 10.196, 16.385], [9.979, 8.081, 24.557], [8.227, 8.396, 22.744], [4.729, 8.395, 22.738], [6.121, 7.064, 20.69], [0.942, 4.433, 18.746], [4.725, 1.68, 24.13], [8.022, 2.178, 19.598], [4.697, 5.57, 20.398], [8.063, 7.827, 19.288], [6.599, 3.445, 18.883], [5.444, 9.305, 18.4], [1.221, 1.68, 24.129], [8.566, 10.262, 18.495], [1.221, 3.147, 22.737], [1.223, 6.931, 24.124], [3.086, 9.671, 20.846], [1.087, 6.995, 18.704], [10.238, 2.919, 19.469], [6.48, 0.39, 24.502], [4.724, 3.142, 22.735], [2.973, 5.638, 24.489], [9.977, 9.518, 23.03], [8.22, 5.673, 22.546], [2.972, 4.261, 23.025], [8.221, 3.146, 22.739], [1.215, 5.671, 22.544], [6.607, 6.928, 16.801], [3.845, 7.191, 19.56], [8.084, 4.91, 18.823], [10.172, 8.338, 19.036], [9.37, 8.099, 17.05], [2.974, 8.078, 24.555], [4.047, 0.918, 16.247], [4.883, 8.784, 20.283], [10.021, 4.366, 20.901], [6.474, 5.638, 24.503], [9.92, 6.877, 20.587], [6.474, 8.08, 24.56], [8.665, 1.146, 16.973], [6.48, 9.513, 23.033], [8.232, 0.422, 22.548], [1.307, 0.274, 20.353], [8.012, 6.134, 20.438], [6.472, 4.265, 23.029], [5.122, 2.0, 18.879], [9.972, 2.832, 24.557], [2.974, 0.389, 24.497], [8.226, 6.928, 24.131], [2.973, 2.83, 24.555], [6.567, 9.823, 20.903], [9.951, 9.524, 20.849], [1.226, 8.398, 22.733], [9.97, 5.639, 24.499], [2.977, 9.514, 23.03], [0.912, 9.845, 18.686], [9.887, 5.665, 12.17], [2.737, 0.71, 11.012], [3.953, 6.325, 13.171], [7.199, 0.549, 13.796], [2.972, 3.137, 17.641], [6.95, 2.257, 17.015], [5.003, 4.793, 18.537], [4.222, 6.769, 17.336], [9.906, 8.557, 14.605], [9.245, 0.522, 15.24], [0.161, 5.797, 14.613], [3.419, 9.848, 14.355], [1.568, 6.934, 12.684], [7.362, 4.738, 12.727], [9.851, 5.376, 16.938]]}, "structure_after_r2SCAN": {"cell_angstrom": [10.5, 10.5, 30.0], "elements": "O O Si O O O O Si Si O O Si O O O Si O O Si Si Si O O Si O O O Si O O Si Si O O O O O Si Si O O O Si Si O O Si O O Si O O O O O O O O O Si O Si Si O O O O Si Si O O Si O Hf O Hf O Hf Hf O O Hf Hf O O O O Hf O O O O O O O Hf O Hf O Hf O Hf O O Hf O O Hf O O O Hf O Hf O O O O O Hf O O O Hf O O O O Hf Hf O Hf Hf Hf O O O Hf O O O O O Hf O O Ca O Ba Ba O O Ca Ba O O Ba O Ba Ba", "tags": "0111010001010011100100100000110011000100101011101110101000011010111101111122111211212222112221121111121221112222222211111211121212211212222112221111111111111111", "positions_angstrom": [[2.293, 9.936, 7.415], [7.705, 0.558, 10.266], [3.066, 6.862, 12.002], [4.294, 4.049, 13.574], [10.026, 10.475, 7.621], [1.73, 4.097, 12.76], [7.614, 9.796, 6.312], [3.198, 8.731, 6.821], [0.568, 2.601, 8.888], [7.75, 7.757, 14.117], [9.346, 1.275, 5.524], [5.173, 8.93, 11.382], [1.461, 1.271, 8.896], [9.196, 4.045, 5.655], [5.579, 9.402, 12.829], [6.56, 6.465, 10.01], [6.025, 5.729, 14.624], [6.15, 9.936, 8.467], [1.002, 10.329, 8.315], [6.695, 7.192, 15.213], [3.392, 6.002, 7.697], [3.493, 7.612, 7.974], [5.386, 8.048, 15.656], [0.441, 7.893, 6.021], [5.853, 1.203, 6.506], [0.282, 7.858, 7.662], [1.754, 5.787, 7.764], [6.083, 5.442, 6.963], [6.1, 7.999, 10.437], [5.027, 10.471, 10.595], [0.398, 6.431, 8.473], [9.341, 2.633, 6.444], [8.214, 6.53, 10.284], [3.525, 3.225, 11.053], [2.081, 8.043, 5.749], [0.166, 2.857, 7.346], [4.703, 9.292, 6.339], [2.987, 4.367, 10.009], [6.062, 10.117, 6.851], [10.09, 9.16, 5.44], [3.642, 5.44, 15.811], [6.029, 2.026, 8.966], [3.162, 3.259, 12.709], [9.2, 10.286, 6.215], [0.884, 9.498, 9.721], [1.518, 3.766, 9.527], [0.316, 9.523, 11.278], [9.614, 5.577, 7.877], [9.912, 0.347, 11.481], [4.416, 5.472, 14.429], [9.754, 2.376, 9.836], [6.267, 6.156, 8.406], [2.963, 5.764, 10.817], [4.55, 5.86, 6.496], [1.531, 9.628, 12.276], [10.116, 6.56, 5.509], [7.469, 5.895, 6.19], [5.995, 3.833, 6.967], [8.076, 2.392, 7.424], [6.238, 0.543, 9.628], [3.66, 8.248, 11.369], [9.087, 5.544, 6.3], [8.894, 1.491, 10.939], [3.85, 4.76, 8.667], [9.782, 8.267, 11.593], [3.087, 1.726, 13.081], [5.962, 5.374, 10.962], [0.751, 5.374, 13.035], [6.465, 2.39, 7.449], [8.264, 2.248, 12.172], [0.39, 6.604, 10.018], [9.616, 6.758, 11.008], [7.897, 3.874, 20.764], [9.75, -0.186, 20.406], [6.163, -0.144, 22.493], [9.655, 1.118, 24.072], [2.994, 1.374, 19.329], [2.496, 5.14, 20.252], [6.788, 0.202, 17.471], [7.901, 2.269, 24.501], [4.321, 4.164, 20.778], [8.659, 7.988, 17.601], [11.401, 3.704, 22.97], [11.497, 0.868, 20.709], [6.162, 5.106, 22.488], [11.408, -0.173, 24.446], [2.651, -0.139, 22.489], [6.157, 6.365, 24.069], [11.269, 2.046, 17.403], [8.268, 9.663, 16.446], [11.41, 7.519, 24.499], [9.658, 7.834, 22.686], [6.16, 7.833, 22.681], [7.511, 6.511, 20.611], [2.364, 3.878, 18.734], [6.156, 1.118, 24.072], [9.447, 1.602, 19.502], [6.104, 5.035, 20.333], [9.412, 7.271, 19.264], [8.02, 2.933, 18.851], [6.703, 8.852, 18.449], [2.652, 1.119, 24.071], [9.987, 9.666, 18.428], [2.652, 2.585, 22.68], [2.654, 6.369, 24.066], [4.472, 9.143, 20.805], [2.485, 6.445, 18.559], [11.638, 2.354, 19.395], [7.911, -0.172, 24.444], [6.155, 2.58, 22.677], [4.404, 5.076, 24.431], [11.408, 8.956, 22.973], [9.65, 5.111, 22.489], [4.403, 3.699, 22.967], [9.652, 2.584, 22.682], [2.646, 5.109, 22.486], [7.491, 6.744, 16.584], [5.12, 6.668, 19.68], [9.528, 4.375, 18.732], [11.495, 7.791, 18.927], [10.56, 7.484, 16.971], [4.405, 7.516, 24.497], [5.448, 0.652, 16.168], [6.276, 8.255, 20.325], [11.451, 3.814, 20.844], [7.906, 5.076, 24.445], [11.335, 6.327, 20.452], [7.905, 7.518, 24.503], [9.956, 0.644, 16.937], [7.91, 8.951, 22.975], [9.663, -0.139, 22.491], [2.701, -0.312, 20.284], [9.418, 5.565, 20.386], [7.904, 3.703, 22.972], [6.524, 1.468, 18.928], [11.402, 2.27, 24.499], [4.405, -0.173, 24.44], [9.656, 6.366, 24.073], [4.404, 2.268, 24.497], [8.0, 9.259, 20.853], [11.375, 8.961, 20.743], [2.657, 7.836, 22.675], [11.401, 5.077, 24.441], [4.408, 8.952, 22.972], [2.411, 9.181, 18.59], [9.895, 5.535, 12.051], [2.828, 0.637, 11.2], [3.958, 6.582, 13.311], [7.779, -0.044, 13.94], [4.437, 2.747, 17.788], [8.248, 1.752, 16.996], [6.44, 4.216, 18.528], [4.501, 6.897, 17.524], [10.398, 8.161, 14.504], [10.418, 0.117, 15.168], [0.172, 5.454, 14.483], [3.845, 9.912, 14.751], [1.553, 6.784, 12.634], [7.426, 4.555, 12.753], [11.437, 4.83, 16.797]]}, "run_times": ["melt and quench of 2 cells with the learned potential PET-MAD, 64 runs (160 atoms): 2,040 to 4,809 s each on 4 vCPUs (AMD EPYC, Intel Xeon).", "r²SCAN relaxation, 128 runs (160 atoms): 93 to 1,182 s each on 16 vCPUs (AMD EPYC, Intel Xeon).", "HSE06 single point, 4 runs (160 atoms): 399 to 710 s each on 16 vCPUs (AMD EPYC, Intel Xeon)."]}